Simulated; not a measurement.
{"series": "XPS shifts: perfect cells of amorphous In–Ga–Zn oxide (In:Ga:Zn = 4:1:1)", "what_changes": "the cell, or the atom", "about": "These values are gathered from the members' own records, and the series may have further members that aren't given here. A pair of members is compared in the methods that have both. The methods disagree on it if two put it in opposite orders, each by more than any stated margin, and it's otherwise too close to tell if one is within that margin. Signs are counted likewise. A percentage is null where the mean size is within the margin. Agreement between methods doesn't show that they're right.", "quantities": [{"quantity": "the binding energy of O 1s less In 3d's, less the same in crystalline In₂O₃, in eV", "methods_and_checks": ["Plane-wave PAW DFT in VASP 6.6.1, with the potentials In_d, Ga_d_GW, Zn, O and H, at 450 eV, in a periodic amorphous cell of about 72 metal atoms, made self-consistent at the one k-point (¼, ¼, ¼). Each run begins with a rough one in PBEsol, which in a charged cell gives a BRMIX warning, as it starts from neutral atoms. Every run is a single point at a structure that r²SCAN relaxed in our DFT code, in a cell that a learned potential had quenched. r²SCAN and LAK are meta-GGAs, and HSE06 is a screened hybrid. A shift is a core electron's binding energy, as XPS sees it, less its element's mean in the perfect cell. An initial-state shift has no hole, and is that of the depth of r²SCAN's 1s level, for the metals too. A shift with the hole comes from the cost in total energy of taking an electron from one atom's O 1s, In 3d, Ga 2p or Zn 2p shell and out of the cell, while the valence electrons relax, without spin, and the atoms and the other core electrons are held. That cost less the 1s level's depth is set against its mean over eight O, or two atoms of that metal, drawn at random from the perfect cell, and the difference is added to the initial-state shift. So a cell's drawn atoms of one element have the same mean shift in every method, and the methods' agreement on the metals is partly by construction. The crystals were relaxed in r²SCAN in VASP, and then run likewise. In, Ga and Zn count as bonded to O within 2.65, 2.35 and 2.5 Å, and to H within 2.45, 2.2 and 2.25, and H to O within 1.3. An initial-state shift can have the wrong sign beside a defect: in our first 450 or so defects, r²SCAN's hole added 0.4 to 1.0 eV at a hydroxyl, and took 0.3 to 1.0 eV from a metal with trapped electrons, 0.2 ± 0.1 from a hydride's metal and 0.1 ± 0.2 from an O beside a vacancy. Beside a charged defect that was alone, with no free carriers, the shifts would be roughly 0.2 eV higher for each positive charge and lower for each negative one, which can be 100% of them, and that isn't added. The few drawn atoms leave the zero of the shifts with a hole unsure by about 0.04 eV, or 8% of a shift of 0.5 eV. In five defects' cells, a cutoff of 600 eV or four k-points moved r²SCAN's shifts by at most 0.01 eV, or 2% of their mean size. Between gases, such shifts were within about 5% of those of PySCF with all electrons, though each metal had only two or three gases. No larger cell was tried, and no second code has repeated a film. Against hydroxyls' measured O 1s shifts in eight crystalline hydroxides and oxyhydroxides, r²SCAN's were 14% (0.16 eV) off on average, mostly too small, which passes our bar of 25%. LAK's and HSE06's were 12% off. In amorphous InGaZnO₄, ZnGa₂O₄ and ZnAl₂O₄, seven separations of O 1s from a metal's line, less the same in that metal's own oxide, were 92% (0.23 eV) off in r²SCAN, which misses that bar, though the sources themselves scatter by 0.1 to 0.3 eV. The shifts of metal–metal bonds in GaSe and InSe had the right sign and were 33% too small, but are too few for a test. No shift at a vacancy or a hydride was checked."], "members": [{"member": "cell 1", "r²SCAN": 0.0, "LAK": 0.0, "HSE06": -0.03}, {"member": "cell 2", "r²SCAN": 0.13, "LAK": 0.14, "HSE06": 0.12}, {"member": "cell 3", "r²SCAN": -0.09, "LAK": -0.07, "HSE06": -0.09}, {"member": "cell 4", "r²SCAN": 0.0, "LAK": 0.0, "HSE06": -0.04}, {"member": "cell 5", "r²SCAN": -0.05, "LAK": -0.04, "HSE06": -0.05}, {"member": "cell 6", "r²SCAN": 0.03, "LAK": 0.02, "HSE06": 0.0}, {"member": "cell 7", "r²SCAN": 0.0, "LAK": -0.02, "HSE06": -0.02}], "agreement": {"margin": 0.05, "all methods": {"on_each_member's_sign": {"agree": 2, "disagree": 0, "too_close_to_tell": 5}, "on_each_pair's_order": {"agree": 8, "disagree": 0, "too_close_to_tell": 13}}, "LAK against r²SCAN": {"on_each_member's_sign": {"agree": 2, "disagree": 0, "too_close_to_tell": 5}, "on_each_pair's_order": {"agree": 10, "disagree": 0, "too_close_to_tell": 11}, "mean_difference": 0.00143, "mean_absolute_difference_as_percent_of_the_mean_size": null, "mean_absolute_difference_in_changes_between_members_as_percent_of_their_mean_size": 20.7}, "HSE06 against r²SCAN": {"on_each_member's_sign": {"agree": 2, "disagree": 0, "too_close_to_tell": 5}, "on_each_pair's_order": {"agree": 9, "disagree": 0, "too_close_to_tell": 12}, "mean_difference": -0.0186, "mean_absolute_difference_as_percent_of_the_mean_size": null, "mean_absolute_difference_in_changes_between_members_as_percent_of_their_mean_size": 24.4}}}, {"quantity": "the binding energy of O 1s less Ga 2p's, less the same in crystalline β-Ga₂O₃, in eV", "methods_and_checks": ["Plane-wave PAW DFT in VASP 6.6.1, with the potentials In_d, Ga_d_GW, Zn, O and H, at 450 eV, in a periodic amorphous cell of about 72 metal atoms, made self-consistent at the one k-point (¼, ¼, ¼). Each run begins with a rough one in PBEsol, which in a charged cell gives a BRMIX warning, as it starts from neutral atoms. Every run is a single point at a structure that r²SCAN relaxed in our DFT code, in a cell that a learned potential had quenched. r²SCAN and LAK are meta-GGAs, and HSE06 is a screened hybrid. A shift is a core electron's binding energy, as XPS sees it, less its element's mean in the perfect cell. An initial-state shift has no hole, and is that of the depth of r²SCAN's 1s level, for the metals too. A shift with the hole comes from the cost in total energy of taking an electron from one atom's O 1s, In 3d, Ga 2p or Zn 2p shell and out of the cell, while the valence electrons relax, without spin, and the atoms and the other core electrons are held. That cost less the 1s level's depth is set against its mean over eight O, or two atoms of that metal, drawn at random from the perfect cell, and the difference is added to the initial-state shift. So a cell's drawn atoms of one element have the same mean shift in every method, and the methods' agreement on the metals is partly by construction. The crystals were relaxed in r²SCAN in VASP, and then run likewise. In, Ga and Zn count as bonded to O within 2.65, 2.35 and 2.5 Å, and to H within 2.45, 2.2 and 2.25, and H to O within 1.3. An initial-state shift can have the wrong sign beside a defect: in our first 450 or so defects, r²SCAN's hole added 0.4 to 1.0 eV at a hydroxyl, and took 0.3 to 1.0 eV from a metal with trapped electrons, 0.2 ± 0.1 from a hydride's metal and 0.1 ± 0.2 from an O beside a vacancy. Beside a charged defect that was alone, with no free carriers, the shifts would be roughly 0.2 eV higher for each positive charge and lower for each negative one, which can be 100% of them, and that isn't added. The few drawn atoms leave the zero of the shifts with a hole unsure by about 0.04 eV, or 8% of a shift of 0.5 eV. In five defects' cells, a cutoff of 600 eV or four k-points moved r²SCAN's shifts by at most 0.01 eV, or 2% of their mean size. Between gases, such shifts were within about 5% of those of PySCF with all electrons, though each metal had only two or three gases. No larger cell was tried, and no second code has repeated a film. Against hydroxyls' measured O 1s shifts in eight crystalline hydroxides and oxyhydroxides, r²SCAN's were 14% (0.16 eV) off on average, mostly too small, which passes our bar of 25%. LAK's and HSE06's were 12% off. In amorphous InGaZnO₄, ZnGa₂O₄ and ZnAl₂O₄, seven separations of O 1s from a metal's line, less the same in that metal's own oxide, were 92% (0.23 eV) off in r²SCAN, which misses that bar, though the sources themselves scatter by 0.1 to 0.3 eV. The shifts of metal–metal bonds in GaSe and InSe had the right sign and were 33% too small, but are too few for a test. No shift at a vacancy or a hydride was checked."], "members": [{"member": "cell 1", "r²SCAN": -0.41, "LAK": -0.45, "HSE06": -0.41}, {"member": "cell 2", "r²SCAN": -0.32, "LAK": -0.27, "HSE06": -0.31}, {"member": "cell 3", "r²SCAN": -0.42, "LAK": -0.42, "HSE06": -0.4}, {"member": "cell 4", "r²SCAN": -0.51, "LAK": -0.51, "HSE06": -0.5}, {"member": "cell 5", "r²SCAN": -0.37, "LAK": -0.36, "HSE06": -0.35}, {"member": "cell 6", "r²SCAN": -0.45, "LAK": -0.44, "HSE06": -0.46}, {"member": "cell 7", "r²SCAN": -0.57, "LAK": -0.53, "HSE06": -0.56}], "agreement": {"margin": 0.05, "all methods": {"on_each_member's_sign": {"agree": 7, "disagree": 0}, "on_each_pair's_order": {"agree": 13, "disagree": 0, "too_close_to_tell": 8}}, "LAK against r²SCAN": {"on_each_member's_sign": {"agree": 7, "disagree": 0}, "on_each_pair's_order": {"agree": 14, "disagree": 0, "too_close_to_tell": 7}, "mean_difference": 0.01, "mean_absolute_difference_as_percent_of_the_mean_size": 4.9, "mean_absolute_difference_in_changes_between_members_as_percent_of_their_mean_size": 33.6}, "HSE06 against r²SCAN": {"on_each_member's_sign": {"agree": 7, "disagree": 0}, "on_each_pair's_order": {"agree": 14, "disagree": 0, "too_close_to_tell": 7}, "mean_difference": 0.00857, "mean_absolute_difference_as_percent_of_the_mean_size": 2.6, "mean_absolute_difference_in_changes_between_members_as_percent_of_their_mean_size": 12.1}}}, {"quantity": "the binding energy of O 1s less Zn 2p's, less the same in crystalline ZnO, in eV", "methods_and_checks": ["Plane-wave PAW DFT in VASP 6.6.1, with the potentials In_d, Ga_d_GW, Zn, O and H, at 450 eV, in a periodic amorphous cell of about 72 metal atoms, made self-consistent at the one k-point (¼, ¼, ¼). Each run begins with a rough one in PBEsol, which in a charged cell gives a BRMIX warning, as it starts from neutral atoms. Every run is a single point at a structure that r²SCAN relaxed in our DFT code, in a cell that a learned potential had quenched. r²SCAN and LAK are meta-GGAs, and HSE06 is a screened hybrid. A shift is a core electron's binding energy, as XPS sees it, less its element's mean in the perfect cell. An initial-state shift has no hole, and is that of the depth of r²SCAN's 1s level, for the metals too. A shift with the hole comes from the cost in total energy of taking an electron from one atom's O 1s, In 3d, Ga 2p or Zn 2p shell and out of the cell, while the valence electrons relax, without spin, and the atoms and the other core electrons are held. That cost less the 1s level's depth is set against its mean over eight O, or two atoms of that metal, drawn at random from the perfect cell, and the difference is added to the initial-state shift. So a cell's drawn atoms of one element have the same mean shift in every method, and the methods' agreement on the metals is partly by construction. The crystals were relaxed in r²SCAN in VASP, and then run likewise. In, Ga and Zn count as bonded to O within 2.65, 2.35 and 2.5 Å, and to H within 2.45, 2.2 and 2.25, and H to O within 1.3. An initial-state shift can have the wrong sign beside a defect: in our first 450 or so defects, r²SCAN's hole added 0.4 to 1.0 eV at a hydroxyl, and took 0.3 to 1.0 eV from a metal with trapped electrons, 0.2 ± 0.1 from a hydride's metal and 0.1 ± 0.2 from an O beside a vacancy. Beside a charged defect that was alone, with no free carriers, the shifts would be roughly 0.2 eV higher for each positive charge and lower for each negative one, which can be 100% of them, and that isn't added. The few drawn atoms leave the zero of the shifts with a hole unsure by about 0.04 eV, or 8% of a shift of 0.5 eV. In five defects' cells, a cutoff of 600 eV or four k-points moved r²SCAN's shifts by at most 0.01 eV, or 2% of their mean size. Between gases, such shifts were within about 5% of those of PySCF with all electrons, though each metal had only two or three gases. No larger cell was tried, and no second code has repeated a film. Against hydroxyls' measured O 1s shifts in eight crystalline hydroxides and oxyhydroxides, r²SCAN's were 14% (0.16 eV) off on average, mostly too small, which passes our bar of 25%. LAK's and HSE06's were 12% off. In amorphous InGaZnO₄, ZnGa₂O₄ and ZnAl₂O₄, seven separations of O 1s from a metal's line, less the same in that metal's own oxide, were 92% (0.23 eV) off in r²SCAN, which misses that bar, though the sources themselves scatter by 0.1 to 0.3 eV. The shifts of metal–metal bonds in GaSe and InSe had the right sign and were 33% too small, but are too few for a test. No shift at a vacancy or a hydride was checked."], "members": [{"member": "cell 1", "r²SCAN": -0.52, "LAK": -0.49, "HSE06": -0.48}, {"member": "cell 2", "r²SCAN": -0.48, "LAK": -0.42, "HSE06": -0.44}, {"member": "cell 3", "r²SCAN": -0.69, "LAK": -0.7, "HSE06": -0.63}, {"member": "cell 4", "r²SCAN": -0.53, "LAK": -0.52, "HSE06": -0.49}, {"member": "cell 5", "r²SCAN": -0.52, "LAK": -0.49, "HSE06": -0.46}, {"member": "cell 6", "r²SCAN": -0.49, "LAK": -0.51, "HSE06": -0.44}, {"member": "cell 7", "r²SCAN": -0.47, "LAK": -0.44, "HSE06": -0.42}], "agreement": {"margin": 0.05, "all methods": {"on_each_member's_sign": {"agree": 7, "disagree": 0}, "on_each_pair's_order": {"agree": 7, "disagree": 0, "too_close_to_tell": 14}}, "LAK against r²SCAN": {"on_each_member's_sign": {"agree": 7, "disagree": 0}, "on_each_pair's_order": {"agree": 7, "disagree": 0, "too_close_to_tell": 14}, "mean_difference": 0.0186, "mean_absolute_difference_as_percent_of_the_mean_size": 5.1, "mean_absolute_difference_in_changes_between_members_as_percent_of_their_mean_size": 43.0}, "HSE06 against r²SCAN": {"on_each_member's_sign": {"agree": 7, "disagree": 0}, "on_each_pair's_order": {"agree": 7, "disagree": 0, "too_close_to_tell": 14}, "mean_difference": 0.0486, "mean_absolute_difference_as_percent_of_the_mean_size": 9.2, "mean_absolute_difference_in_changes_between_members_as_percent_of_their_mean_size": 13.9}}}, {"quantity": "the Ga 2p shift of an atom drawn at random, with the hole, in eV", "methods_and_checks": ["Plane-wave PAW DFT in VASP 6.6.1, with the potentials In_d, Ga_d_GW, Zn, O and H, at 450 eV, in a periodic amorphous cell of about 72 metal atoms, made self-consistent at the one k-point (¼, ¼, ¼). Each run begins with a rough one in PBEsol, which in a charged cell gives a BRMIX warning, as it starts from neutral atoms. Every run is a single point at a structure that r²SCAN relaxed in our DFT code, in a cell that a learned potential had quenched. r²SCAN and LAK are meta-GGAs, and HSE06 is a screened hybrid. A shift is a core electron's binding energy, as XPS sees it, less its element's mean in the perfect cell. An initial-state shift has no hole, and is that of the depth of r²SCAN's 1s level, for the metals too. A shift with the hole comes from the cost in total energy of taking an electron from one atom's O 1s, In 3d, Ga 2p or Zn 2p shell and out of the cell, while the valence electrons relax, without spin, and the atoms and the other core electrons are held. That cost less the 1s level's depth is set against its mean over eight O, or two atoms of that metal, drawn at random from the perfect cell, and the difference is added to the initial-state shift. So a cell's drawn atoms of one element have the same mean shift in every method, and the methods' agreement on the metals is partly by construction. The crystals were relaxed in r²SCAN in VASP, and then run likewise. In, Ga and Zn count as bonded to O within 2.65, 2.35 and 2.5 Å, and to H within 2.45, 2.2 and 2.25, and H to O within 1.3. An initial-state shift can have the wrong sign beside a defect: in our first 450 or so defects, r²SCAN's hole added 0.4 to 1.0 eV at a hydroxyl, and took 0.3 to 1.0 eV from a metal with trapped electrons, 0.2 ± 0.1 from a hydride's metal and 0.1 ± 0.2 from an O beside a vacancy. Beside a charged defect that was alone, with no free carriers, the shifts would be roughly 0.2 eV higher for each positive charge and lower for each negative one, which can be 100% of them, and that isn't added. The few drawn atoms leave the zero of the shifts with a hole unsure by about 0.04 eV, or 8% of a shift of 0.5 eV. In five defects' cells, a cutoff of 600 eV or four k-points moved r²SCAN's shifts by at most 0.01 eV, or 2% of their mean size. Between gases, such shifts were within about 5% of those of PySCF with all electrons, though each metal had only two or three gases. No larger cell was tried, and no second code has repeated a film. Against hydroxyls' measured O 1s shifts in eight crystalline hydroxides and oxyhydroxides, r²SCAN's were 14% (0.16 eV) off on average, mostly too small, which passes our bar of 25%. LAK's and HSE06's were 12% off. In amorphous InGaZnO₄, ZnGa₂O₄ and ZnAl₂O₄, seven separations of O 1s from a metal's line, less the same in that metal's own oxide, were 92% (0.23 eV) off in r²SCAN, which misses that bar, though the sources themselves scatter by 0.1 to 0.3 eV. The shifts of metal–metal bonds in GaSe and InSe had the right sign and were 33% too small, but are too few for a test. No shift at a vacancy or a hydride was checked."], "members": [{"member": "cell 1, Ga 52 (4 O)", "r²SCAN": 0.34, "LAK": 0.36, "HSE06": 0.35}, {"member": "cell 1, Ga 55 (5 O)", "r²SCAN": -0.19, "LAK": -0.21, "HSE06": -0.21}, {"member": "cell 2, Ga 58 (4 O)", "r²SCAN": -0.15, "LAK": -0.14, "HSE06": -0.16}, {"member": "cell 2, Ga 59 (4 O)", "r²SCAN": -0.13, "LAK": -0.14, "HSE06": -0.12}, {"member": "cell 3, Ga 50 (5 O)", "r²SCAN": -0.07, "LAK": -0.09, "HSE06": -0.07}, {"member": "cell 3, Ga 52 (6 O)", "r²SCAN": -0.1, "LAK": -0.08, "HSE06": -0.1}, {"member": "cell 4, Ga 52 (4 O)", "r²SCAN": 0.16, "LAK": 0.16, "HSE06": 0.17}, {"member": "cell 4, Ga 54 (5 O)", "r²SCAN": -0.03, "LAK": -0.03, "HSE06": -0.05}, {"member": "cell 5, Ga 50 (4 O)", "r²SCAN": 0.08, "LAK": 0.05, "HSE06": 0.08}, {"member": "cell 5, Ga 56 (5 O)", "r²SCAN": 0.18, "LAK": 0.2, "HSE06": 0.17}, {"member": "cell 6, Ga 50 (4 O)", "r²SCAN": 0.17, "LAK": 0.15, "HSE06": 0.17}, {"member": "cell 6, Ga 58 (5 O)", "r²SCAN": 0.08, "LAK": 0.1, "HSE06": 0.08}, {"member": "cell 7, Ga 51 (4 O)", "r²SCAN": 0.13, "LAK": 0.15, "HSE06": 0.15}, {"member": "cell 7, Ga 58 (4 O)", "r²SCAN": -0.36, "LAK": -0.37, "HSE06": -0.37}], "agreement": {"margin": 0.05, "all methods": {"on_each_member's_sign": {"agree": 12, "disagree": 0, "too_close_to_tell": 2}, "on_each_pair's_order": {"agree": 72, "disagree": 0, "too_close_to_tell": 19}}, "LAK against r²SCAN": {"on_each_member's_sign": {"agree": 12, "disagree": 0, "too_close_to_tell": 2}, "on_each_pair's_order": {"agree": 72, "disagree": 0, "too_close_to_tell": 19}, "mean_difference": 0.0, "mean_absolute_difference_as_percent_of_the_mean_size": 10.1, "mean_absolute_difference_in_changes_between_members_as_percent_of_their_mean_size": 9.8}, "HSE06 against r²SCAN": {"on_each_member's_sign": {"agree": 13, "disagree": 0, "too_close_to_tell": 1}, "on_each_pair's_order": {"agree": 74, "disagree": 0, "too_close_to_tell": 17}, "mean_difference": -0.00143, "mean_absolute_difference_as_percent_of_the_mean_size": 5.5, "mean_absolute_difference_in_changes_between_members_as_percent_of_their_mean_size": 6.2}}}, {"quantity": "the In 3d shift of an atom drawn at random, with the hole, in eV", "methods_and_checks": ["Plane-wave PAW DFT in VASP 6.6.1, with the potentials In_d, Ga_d_GW, Zn, O and H, at 450 eV, in a periodic amorphous cell of about 72 metal atoms, made self-consistent at the one k-point (¼, ¼, ¼). Each run begins with a rough one in PBEsol, which in a charged cell gives a BRMIX warning, as it starts from neutral atoms. Every run is a single point at a structure that r²SCAN relaxed in our DFT code, in a cell that a learned potential had quenched. r²SCAN and LAK are meta-GGAs, and HSE06 is a screened hybrid. A shift is a core electron's binding energy, as XPS sees it, less its element's mean in the perfect cell. An initial-state shift has no hole, and is that of the depth of r²SCAN's 1s level, for the metals too. A shift with the hole comes from the cost in total energy of taking an electron from one atom's O 1s, In 3d, Ga 2p or Zn 2p shell and out of the cell, while the valence electrons relax, without spin, and the atoms and the other core electrons are held. That cost less the 1s level's depth is set against its mean over eight O, or two atoms of that metal, drawn at random from the perfect cell, and the difference is added to the initial-state shift. So a cell's drawn atoms of one element have the same mean shift in every method, and the methods' agreement on the metals is partly by construction. The crystals were relaxed in r²SCAN in VASP, and then run likewise. In, Ga and Zn count as bonded to O within 2.65, 2.35 and 2.5 Å, and to H within 2.45, 2.2 and 2.25, and H to O within 1.3. An initial-state shift can have the wrong sign beside a defect: in our first 450 or so defects, r²SCAN's hole added 0.4 to 1.0 eV at a hydroxyl, and took 0.3 to 1.0 eV from a metal with trapped electrons, 0.2 ± 0.1 from a hydride's metal and 0.1 ± 0.2 from an O beside a vacancy. Beside a charged defect that was alone, with no free carriers, the shifts would be roughly 0.2 eV higher for each positive charge and lower for each negative one, which can be 100% of them, and that isn't added. The few drawn atoms leave the zero of the shifts with a hole unsure by about 0.04 eV, or 8% of a shift of 0.5 eV. In five defects' cells, a cutoff of 600 eV or four k-points moved r²SCAN's shifts by at most 0.01 eV, or 2% of their mean size. Between gases, such shifts were within about 5% of those of PySCF with all electrons, though each metal had only two or three gases. No larger cell was tried, and no second code has repeated a film. Against hydroxyls' measured O 1s shifts in eight crystalline hydroxides and oxyhydroxides, r²SCAN's were 14% (0.16 eV) off on average, mostly too small, which passes our bar of 25%. LAK's and HSE06's were 12% off. In amorphous InGaZnO₄, ZnGa₂O₄ and ZnAl₂O₄, seven separations of O 1s from a metal's line, less the same in that metal's own oxide, were 92% (0.23 eV) off in r²SCAN, which misses that bar, though the sources themselves scatter by 0.1 to 0.3 eV. The shifts of metal–metal bonds in GaSe and InSe had the right sign and were 33% too small, but are too few for a test. No shift at a vacancy or a hydride was checked."], "members": [{"member": "cell 1, In 17 (5 O)", "r²SCAN": 0.14, "LAK": 0.14, "HSE06": 0.15}, {"member": "cell 1, In 30 (6 O)", "r²SCAN": -0.07, "LAK": -0.06, "HSE06": -0.08}, {"member": "cell 2, In 14 (5 O)", "r²SCAN": -0.03, "LAK": -0.04, "HSE06": -0.01}, {"member": "cell 2, In 36 (6 O)", "r²SCAN": 0.03, "LAK": 0.05, "HSE06": 0.02}, {"member": "cell 3, In 23 (6 O)", "r²SCAN": -0.11, "LAK": -0.11, "HSE06": -0.11}, {"member": "cell 3, In 7 (6 O)", "r²SCAN": -0.49, "LAK": -0.49, "HSE06": -0.5}, {"member": "cell 4, In 21 (4 O)", "r²SCAN": 0.39, "LAK": 0.39, "HSE06": 0.4}, {"member": "cell 4, In 29 (5 O)", "r²SCAN": 0.06, "LAK": 0.07, "HSE06": 0.05}, {"member": "cell 5, In 11 (6 O)", "r²SCAN": 0.09, "LAK": 0.09, "HSE06": 0.1}, {"member": "cell 5, In 17 (6 O)", "r²SCAN": -0.13, "LAK": -0.14, "HSE06": -0.14}, {"member": "cell 6, In 25 (5 O)", "r²SCAN": 0.08, "LAK": 0.07, "HSE06": 0.07}, {"member": "cell 6, In 9 (5 O)", "r²SCAN": 0.36, "LAK": 0.36, "HSE06": 0.37}, {"member": "cell 7, In 13 (6 O)", "r²SCAN": 0.61, "LAK": 0.63, "HSE06": 0.64}, {"member": "cell 7, In 40 (7 O)", "r²SCAN": -0.07, "LAK": -0.09, "HSE06": -0.09}], "agreement": {"margin": 0.05, "all methods": {"on_each_member's_sign": {"agree": 11, "disagree": 0, "too_close_to_tell": 3}, "on_each_pair's_order": {"agree": 75, "disagree": 0, "too_close_to_tell": 16}}, "LAK against r²SCAN": {"on_each_member's_sign": {"agree": 12, "disagree": 0, "too_close_to_tell": 2}, "on_each_pair's_order": {"agree": 76, "disagree": 0, "too_close_to_tell": 15}, "mean_difference": 0.000714, "mean_absolute_difference_as_percent_of_the_mean_size": 4.1, "mean_absolute_difference_in_changes_between_members_as_percent_of_their_mean_size": 4.4}, "HSE06 against r²SCAN": {"on_each_member's_sign": {"agree": 11, "disagree": 0, "too_close_to_tell": 3}, "on_each_pair's_order": {"agree": 76, "disagree": 0, "too_close_to_tell": 15}, "mean_difference": 0.000714, "mean_absolute_difference_as_percent_of_the_mean_size": 6.4, "mean_absolute_difference_in_changes_between_members_as_percent_of_their_mean_size": 5.5}}}, {"quantity": "the O 1s shift of an atom drawn at random, with the hole, in eV", "methods_and_checks": ["Plane-wave PAW DFT in VASP 6.6.1, with the potentials In_d, Ga_d_GW, Zn, O and H, at 450 eV, in a periodic amorphous cell of about 72 metal atoms, made self-consistent at the one k-point (¼, ¼, ¼). Each run begins with a rough one in PBEsol, which in a charged cell gives a BRMIX warning, as it starts from neutral atoms. Every run is a single point at a structure that r²SCAN relaxed in our DFT code, in a cell that a learned potential had quenched. r²SCAN and LAK are meta-GGAs, and HSE06 is a screened hybrid. A shift is a core electron's binding energy, as XPS sees it, less its element's mean in the perfect cell. An initial-state shift has no hole, and is that of the depth of r²SCAN's 1s level, for the metals too. A shift with the hole comes from the cost in total energy of taking an electron from one atom's O 1s, In 3d, Ga 2p or Zn 2p shell and out of the cell, while the valence electrons relax, without spin, and the atoms and the other core electrons are held. That cost less the 1s level's depth is set against its mean over eight O, or two atoms of that metal, drawn at random from the perfect cell, and the difference is added to the initial-state shift. So a cell's drawn atoms of one element have the same mean shift in every method, and the methods' agreement on the metals is partly by construction. The crystals were relaxed in r²SCAN in VASP, and then run likewise. In, Ga and Zn count as bonded to O within 2.65, 2.35 and 2.5 Å, and to H within 2.45, 2.2 and 2.25, and H to O within 1.3. An initial-state shift can have the wrong sign beside a defect: in our first 450 or so defects, r²SCAN's hole added 0.4 to 1.0 eV at a hydroxyl, and took 0.3 to 1.0 eV from a metal with trapped electrons, 0.2 ± 0.1 from a hydride's metal and 0.1 ± 0.2 from an O beside a vacancy. Beside a charged defect that was alone, with no free carriers, the shifts would be roughly 0.2 eV higher for each positive charge and lower for each negative one, which can be 100% of them, and that isn't added. The few drawn atoms leave the zero of the shifts with a hole unsure by about 0.04 eV, or 8% of a shift of 0.5 eV. In five defects' cells, a cutoff of 600 eV or four k-points moved r²SCAN's shifts by at most 0.01 eV, or 2% of their mean size. Between gases, such shifts were within about 5% of those of PySCF with all electrons, though each metal had only two or three gases. No larger cell was tried, and no second code has repeated a film. Against hydroxyls' measured O 1s shifts in eight crystalline hydroxides and oxyhydroxides, r²SCAN's were 14% (0.16 eV) off on average, mostly too small, which passes our bar of 25%. LAK's and HSE06's were 12% off. In amorphous InGaZnO₄, ZnGa₂O₄ and ZnAl₂O₄, seven separations of O 1s from a metal's line, less the same in that metal's own oxide, were 92% (0.23 eV) off in r²SCAN, which misses that bar, though the sources themselves scatter by 0.1 to 0.3 eV. The shifts of metal–metal bonds in GaSe and InSe had the right sign and were 33% too small, but are too few for a test. No shift at a vacancy or a hydride was checked."], "members": [{"member": "cell 1, O 106 (In3)", "r²SCAN": -0.48, "LAK": -0.47, "HSE06": -0.47}, {"member": "cell 1, O 121 (InZn3)", "r²SCAN": 0.02, "LAK": -0.04, "HSE06": 0.0}, {"member": "cell 1, O 125 (In2Zn2)", "r²SCAN": 0.18, "LAK": 0.17, "HSE06": 0.17}, {"member": "cell 1, O 157 (In3Zn)", "r²SCAN": -0.19, "LAK": -0.18, "HSE06": -0.19}, {"member": "cell 1, O 158 (InGaZn)", "r²SCAN": 0.45, "LAK": 0.46, "HSE06": 0.45}, {"member": "cell 1, O 166 (In3)", "r²SCAN": -0.15, "LAK": -0.11, "HSE06": -0.13}, {"member": "cell 1, O 94 (In3Zn)", "r²SCAN": -0.31, "LAK": -0.33, "HSE06": -0.32}, {"member": "cell 1, O 96 (In3Ga)", "r²SCAN": 0.08, "LAK": 0.1, "HSE06": 0.09}, {"member": "cell 2, O 111 (In4)", "r²SCAN": -0.1, "LAK": -0.1, "HSE06": -0.09}, {"member": "cell 2, O 125 (In3)", "r²SCAN": -0.2, "LAK": -0.19, "HSE06": -0.2}, {"member": "cell 2, O 131 (In2Ga)", "r²SCAN": 0.06, "LAK": 0.07, "HSE06": 0.05}, {"member": "cell 2, O 138 (Ga2Zn)", "r²SCAN": 0.64, "LAK": 0.64, "HSE06": 0.65}, {"member": "cell 2, O 145 (InGa2Zn)", "r²SCAN": -0.09, "LAK": -0.1, "HSE06": -0.12}, {"member": "cell 2, O 87 (In2Ga)", "r²SCAN": 0.32, "LAK": 0.32, "HSE06": 0.33}, {"member": "cell 2, O 88 (In2Ga)", "r²SCAN": -0.26, "LAK": -0.25, "HSE06": -0.26}, {"member": "cell 2, O 95 (In4)", "r²SCAN": -0.32, "LAK": -0.34, "HSE06": -0.32}, {"member": "cell 3, O 105 (In2Ga)", "r²SCAN": -0.18, "LAK": -0.15, "HSE06": -0.2}, {"member": "cell 3, O 118 (In2Ga)", "r²SCAN": 0.2, "LAK": 0.2, "HSE06": 0.21}, {"member": "cell 3, O 147 (In2Ga)", "r²SCAN": -0.28, "LAK": -0.27, "HSE06": -0.29}, {"member": "cell 3, O 152 (In3Zn)", "r²SCAN": 0.14, "LAK": 0.12, "HSE06": 0.15}, {"member": "cell 3, O 158 (In4)", "r²SCAN": -0.17, "LAK": -0.17, "HSE06": -0.17}, {"member": "cell 3, O 169 (In3Zn)", "r²SCAN": 0.14, "LAK": 0.12, "HSE06": 0.16}, {"member": "cell 3, O 173 (In2GaZn)", "r²SCAN": 0.86, "LAK": 0.89, "HSE06": 0.88}, {"member": "cell 3, O 95 (In2GaZn)", "r²SCAN": 0.03, "LAK": 0.02, "HSE06": 0.02}, {"member": "cell 4, O 110 (In3Zn)", "r²SCAN": -0.43, "LAK": -0.43, "HSE06": -0.44}, {"member": "cell 4, O 116 (In2Zn2)", "r²SCAN": -0.19, "LAK": -0.21, "HSE06": -0.22}, {"member": "cell 4, O 119 (In3Zn)", "r²SCAN": -0.38, "LAK": -0.4, "HSE06": -0.39}, {"member": "cell 4, O 149 (In3Zn)", "r²SCAN": 0.06, "LAK": 0.04, "HSE06": 0.06}, {"member": "cell 4, O 162 (In2GaZn)", "r²SCAN": 0.13, "LAK": 0.11, "HSE06": 0.14}, {"member": "cell 4, O 165 (InGa2Zn)", "r²SCAN": 0.65, "LAK": 0.67, "HSE06": 0.66}, {"member": "cell 4, O 172 (In3Zn)", "r²SCAN": 0.4, "LAK": 0.42, "HSE06": 0.42}, {"member": "cell 4, O 90 (In2Ga)", "r²SCAN": 0.16, "LAK": 0.18, "HSE06": 0.17}, {"member": "cell 5, O 102 (In4)", "r²SCAN": 0.13, "LAK": 0.13, "HSE06": 0.14}, {"member": "cell 5, O 123 (In3Zn)", "r²SCAN": -0.34, "LAK": -0.37, "HSE06": -0.38}, {"member": "cell 5, O 124 (In4)", "r²SCAN": -0.01, "LAK": 0.01, "HSE06": -0.01}, {"member": "cell 5, O 140 (In4)", "r²SCAN": 0.1, "LAK": 0.1, "HSE06": 0.11}, {"member": "cell 5, O 143 (In3Ga)", "r²SCAN": 0.92, "LAK": 0.93, "HSE06": 0.97}, {"member": "cell 5, O 149 (In3Ga)", "r²SCAN": 0.07, "LAK": 0.07, "HSE06": 0.07}, {"member": "cell 5, O 171 (In3)", "r²SCAN": -0.39, "LAK": -0.39, "HSE06": -0.42}, {"member": "cell 5, O 91 (In2Ga)", "r²SCAN": 0.28, "LAK": 0.28, "HSE06": 0.27}, {"member": "cell 6, O 109 (In3)", "r²SCAN": -0.32, "LAK": -0.3, "HSE06": -0.31}, {"member": "cell 6, O 110 (In3Zn)", "r²SCAN": 0.03, "LAK": 0.04, "HSE06": 0.03}, {"member": "cell 6, O 117 (In2Zn2)", "r²SCAN": 0.27, "LAK": 0.24, "HSE06": 0.25}, {"member": "cell 6, O 132 (In5)", "r²SCAN": -0.02, "LAK": 0.0, "HSE06": -0.01}, {"member": "cell 6, O 153 (InGa2)", "r²SCAN": 0.45, "LAK": 0.46, "HSE06": 0.48}, {"member": "cell 6, O 163 (InGaZn2)", "r²SCAN": -0.04, "LAK": -0.06, "HSE06": -0.05}, {"member": "cell 6, O 76 (InGaZn)", "r²SCAN": 0.36, "LAK": 0.37, "HSE06": 0.36}, {"member": "cell 6, O 86 (In3Zn)", "r²SCAN": -0.26, "LAK": -0.27, "HSE06": -0.29}, {"member": "cell 7, O 119 (In3)", "r²SCAN": -0.82, "LAK": -0.82, "HSE06": -0.84}, {"member": "cell 7, O 124 (In3Zn)", "r²SCAN": -0.28, "LAK": -0.3, "HSE06": -0.28}, {"member": "cell 7, O 133 (In2Ga)", "r²SCAN": 0.14, "LAK": 0.17, "HSE06": 0.15}, {"member": "cell 7, O 137 (In4)", "r²SCAN": -0.84, "LAK": -0.86, "HSE06": -0.85}, {"member": "cell 7, O 147 (InGaZn2)", "r²SCAN": 0.13, "LAK": 0.11, "HSE06": 0.1}, {"member": "cell 7, O 153 (InGaZn)", "r²SCAN": 0.36, "LAK": 0.37, "HSE06": 0.36}, {"member": "cell 7, O 168 (In3Ga)", "r²SCAN": 0.42, "LAK": 0.43, "HSE06": 0.44}, {"member": "cell 7, O 170 (In4)", "r²SCAN": 0.4, "LAK": 0.42, "HSE06": 0.44}], "agreement": {"margin": 0.05, "all methods": {"on_each_member's_sign": {"agree": 48, "disagree": 0, "too_close_to_tell": 8}, "on_each_pair's_order": {"agree": 1372, "disagree": 0, "too_close_to_tell": 168}}, "LAK against r²SCAN": {"on_each_member's_sign": {"agree": 49, "disagree": 0, "too_close_to_tell": 7}, "on_each_pair's_order": {"agree": 1377, "disagree": 0, "too_close_to_tell": 163}, "mean_difference": 0.000357, "mean_absolute_difference_as_percent_of_the_mean_size": 5.2, "mean_absolute_difference_in_changes_between_members_as_percent_of_their_mean_size": 5.2}, "HSE06 against r²SCAN": {"on_each_member's_sign": {"agree": 49, "disagree": 0, "too_close_to_tell": 7}, "on_each_pair's_order": {"agree": 1388, "disagree": 0, "too_close_to_tell": 152}, "mean_difference": 0.0, "mean_absolute_difference_as_percent_of_the_mean_size": 4.7, "mean_absolute_difference_in_changes_between_members_as_percent_of_their_mean_size": 4.9}}}, {"quantity": "the Zn 2p shift of an atom drawn at random, with the hole, in eV", "methods_and_checks": ["Plane-wave PAW DFT in VASP 6.6.1, with the potentials In_d, Ga_d_GW, Zn, O and H, at 450 eV, in a periodic amorphous cell of about 72 metal atoms, made self-consistent at the one k-point (¼, ¼, ¼). Each run begins with a rough one in PBEsol, which in a charged cell gives a BRMIX warning, as it starts from neutral atoms. Every run is a single point at a structure that r²SCAN relaxed in our DFT code, in a cell that a learned potential had quenched. r²SCAN and LAK are meta-GGAs, and HSE06 is a screened hybrid. A shift is a core electron's binding energy, as XPS sees it, less its element's mean in the perfect cell. An initial-state shift has no hole, and is that of the depth of r²SCAN's 1s level, for the metals too. A shift with the hole comes from the cost in total energy of taking an electron from one atom's O 1s, In 3d, Ga 2p or Zn 2p shell and out of the cell, while the valence electrons relax, without spin, and the atoms and the other core electrons are held. That cost less the 1s level's depth is set against its mean over eight O, or two atoms of that metal, drawn at random from the perfect cell, and the difference is added to the initial-state shift. So a cell's drawn atoms of one element have the same mean shift in every method, and the methods' agreement on the metals is partly by construction. The crystals were relaxed in r²SCAN in VASP, and then run likewise. In, Ga and Zn count as bonded to O within 2.65, 2.35 and 2.5 Å, and to H within 2.45, 2.2 and 2.25, and H to O within 1.3. An initial-state shift can have the wrong sign beside a defect: in our first 450 or so defects, r²SCAN's hole added 0.4 to 1.0 eV at a hydroxyl, and took 0.3 to 1.0 eV from a metal with trapped electrons, 0.2 ± 0.1 from a hydride's metal and 0.1 ± 0.2 from an O beside a vacancy. Beside a charged defect that was alone, with no free carriers, the shifts would be roughly 0.2 eV higher for each positive charge and lower for each negative one, which can be 100% of them, and that isn't added. The few drawn atoms leave the zero of the shifts with a hole unsure by about 0.04 eV, or 8% of a shift of 0.5 eV. In five defects' cells, a cutoff of 600 eV or four k-points moved r²SCAN's shifts by at most 0.01 eV, or 2% of their mean size. Between gases, such shifts were within about 5% of those of PySCF with all electrons, though each metal had only two or three gases. No larger cell was tried, and no second code has repeated a film. Against hydroxyls' measured O 1s shifts in eight crystalline hydroxides and oxyhydroxides, r²SCAN's were 14% (0.16 eV) off on average, mostly too small, which passes our bar of 25%. LAK's and HSE06's were 12% off. In amorphous InGaZnO₄, ZnGa₂O₄ and ZnAl₂O₄, seven separations of O 1s from a metal's line, less the same in that metal's own oxide, were 92% (0.23 eV) off in r²SCAN, which misses that bar, though the sources themselves scatter by 0.1 to 0.3 eV. The shifts of metal–metal bonds in GaSe and InSe had the right sign and were 33% too small, but are too few for a test. No shift at a vacancy or a hydride was checked."], "members": [{"member": "cell 1, Zn 63 (4 O)", "r²SCAN": 0.1, "LAK": 0.12, "HSE06": 0.1}, {"member": "cell 1, Zn 69 (4 O)", "r²SCAN": -0.19, "LAK": -0.2, "HSE06": -0.18}, {"member": "cell 2, Zn 61 (4 O)", "r²SCAN": -0.34, "LAK": -0.35, "HSE06": -0.36}, {"member": "cell 2, Zn 66 (4 O)", "r²SCAN": 0.21, "LAK": 0.23, "HSE06": 0.24}, {"member": "cell 3, Zn 61 (5 O)", "r²SCAN": -0.19, "LAK": -0.2, "HSE06": -0.2}, {"member": "cell 3, Zn 69 (5 O)", "r²SCAN": 0.05, "LAK": 0.06, "HSE06": 0.05}, {"member": "cell 4, Zn 60 (4 O)", "r²SCAN": 0.29, "LAK": 0.29, "HSE06": 0.31}, {"member": "cell 4, Zn 63 (5 O)", "r²SCAN": -0.18, "LAK": -0.17, "HSE06": -0.2}, {"member": "cell 5, Zn 61 (5 O)", "r²SCAN": -0.2, "LAK": -0.18, "HSE06": -0.2}, {"member": "cell 5, Zn 71 (4 O)", "r²SCAN": 0.09, "LAK": 0.07, "HSE06": 0.09}, {"member": "cell 6, Zn 65 (5 O)", "r²SCAN": -0.19, "LAK": -0.16, "HSE06": -0.2}, {"member": "cell 6, Zn 68 (4 O)", "r²SCAN": 0.16, "LAK": 0.13, "HSE06": 0.17}, {"member": "cell 7, Zn 69 (4 O)", "r²SCAN": -0.33, "LAK": -0.35, "HSE06": -0.32}, {"member": "cell 7, Zn 71 (5 O)", "r²SCAN": -0.36, "LAK": -0.34, "HSE06": -0.37}], "agreement": {"margin": 0.05, "all methods": {"on_each_member's_sign": {"agree": 13, "disagree": 0, "too_close_to_tell": 1}, "on_each_pair's_order": {"agree": 73, "disagree": 0, "too_close_to_tell": 18}}, "LAK against r²SCAN": {"on_each_member's_sign": {"agree": 13, "disagree": 0, "too_close_to_tell": 1}, "on_each_pair's_order": {"agree": 73, "disagree": 0, "too_close_to_tell": 18}, "mean_difference": 0.00214, "mean_absolute_difference_as_percent_of_the_mean_size": 8.0, "mean_absolute_difference_in_changes_between_members_as_percent_of_their_mean_size": 8.7}, "HSE06 against r²SCAN": {"on_each_member's_sign": {"agree": 13, "disagree": 0, "too_close_to_tell": 1}, "on_each_pair's_order": {"agree": 74, "disagree": 0, "too_close_to_tell": 17}, "mean_difference": 0.000714, "mean_absolute_difference_as_percent_of_the_mean_size": 5.2, "mean_absolute_difference_in_changes_between_members_as_percent_of_their_mean_size": 6.5}}}]}